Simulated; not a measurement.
{"film": "amorphous In–Ga oxide (In:Ga = 2:1)", "defect": "an added H₂ molecule", "series": "H₂ molecules in amorphous In–Ga oxide (In:Ga = 2:1), from site to site", "method": "Plane-wave PAW DFT in our DFT code, at the one k-point (¼, ¼, ¼) and at the film's own fixed lattice. r²SCAN found the structures, with the middle of a smooth cutoff at 330 eV in the searches and then at 540 eV. HSE06, DD-PBE0 and HISS are single points at those structures, at 510 eV. DD-PBE0 has 1/ε∞ = 0.259 of exact exchange, by the film's calculated ε∞, and HISS is a double range-separated hybrid. An even number of electrons was relaxed without spin, and then tested for a lower magnetic state in r²SCAN, but in the hybrids only at saddles with a narrow gap. \"HSE06, relaxed\" is no single point, but has each structure converged again in HSE06. At each charge DFT relaxed starting structures about the site, and for a full shell that stayed there a learned potential proposed more. The lowest form at the site was taken, which needn't be the lowest in the cell. Where hops were searched, it then settled, step by step, into any lower minimum that it reaches with its electrons kept, either over less than 0.2 eV or, if that minimum is no hop away, by a way no higher than its lowest hop. Values are for the settled form unless they say otherwise. Only intact H₂ was searched, and a split pair may lie lower. Its turning is treated as a harmonic vibration, which is crude in a wide void. A formation energy has the Fermi level at the conduction edge, counts O from ½O₂ and H from ½H₂ at rest, and has Kumagai and Oba's correction for a charge's images. A level (q/q′) is the Fermi level at which those charges tie. Levels are counted from the same method's conduction edge in the perfect cell, with its atoms at rest, so a negative one is in the gap and a positive one in the band. That edge is at Γ, from a 2×2×2 mesh. Electrons that spread over more than a quarter of the atoms are the band's, and give no value. Atoms' shares and charges, lengths and harmonic wavenumbers are r²SCAN's. A free energy adds the ideal gas and three modes for each atom that comes or goes, and no other change in the film's vibrations or edges. To see whether the glass itself had relaxed, each full shell's form was undone, with any missing O put back in the best of up to 25 holes. A form one hop away wasn't, and may include such a gain. It's the end of one of the lowest few hops, and others may end lower. In, Ga and Zn count as bonded to O within 2.65, 2.35 and 2.5 Å, and to H within 2.45, 2.2 and 2.25. A bond to O is broken or made if it passes that by 0.15 Å on both sides. Coordinates are in Å from the O, the vacant site, the H or the middle of two H.", "film's_making": "The film is modelled by 8 cubic, periodic and stoichiometric cells of 180 atoms, with no surface and no hydrogen of their own. A learned potential cooled each from a melt, at 10 K/ps from 1,900 to 700 K, at no pressure. r²SCAN relaxed the cells to zero pressure, though a cube keeps a shear stress of about 1 GPa, and aged them: it put a vacancy (neutral, and +2) or a proton at each O, or a hydride beside each metal atom, relaxed, undid that and relaxed again, and kept any form that was over 0.04 eV lower with no O–O or metal–metal bond. A wider search can still find lower ones. A sputtered or ALD film isn't made so, and its structure may differ.", "known_errors": "At 34 sites r²SCAN's search was repeated with twice the effort and another seed. Of their 60 forms, 49 kept their energy within 0.05 eV. Seven came out lower, by up to 0.4 eV (about 30% of r²SCAN's gap), and four higher, by up to 0.75. Forms in five compositions were relaxed again in cells eight times as large, in r²SCAN at the lower cutoff and with no new search. Some bare vacancies then gave their electrons to the band, and fell by 0.4 to 1.5 eV (30% of r²SCAN's gap or more), so the small cell can hold forms that a film wouldn't. They were all three neutral ones whose filled level lay within 0.3 eV of the conduction edge, three of 13 from there to 0.7, and seven of nine at +1 within 0.6, but none of 13 deeper forms. With electrons kept at the defect, 39 levels moved by 0.05 eV (root mean square; 4% of that gap), and 81 formation energies by 0.06, but 20 others, in which more than five atoms move over 0.5 Å, by 0.18 (15%). At the same structures, 16 r²SCAN levels differed in VASP by 0.04 eV, and 40 formation energies by 0.07 (root mean squares; 3 and 5% of the gap). From each method's conduction edge, 29 levels lay on average 0.57 eV higher in r²SCAN than in the RPA with G₀W₀'s edge, and 0.40 higher in HSE06 (19 and 14% of G₀W₀'s gap). DD-PBE0's and HISS's differed from the RPA's by 2 and 5% of it (root mean squares), though their gaps are 17% wider.", "lab_check": "We found no measured energy of H₂ in such a film, so that is unchecked. In crystalline ZnO, r²SCAN's harmonic H–H stretch was 1.4% under the one that measured lines imply.", "cell": {"atoms": "In48 Ga24 O108", "side_Å": 13.28, "film's_density_g/cm³": 6.44}, "site": "cell 6, site 177, an O that was chosen beside its cell's widest void", "cell's_gap_eV": {"r²SCAN": 1.55, "HSE06": 2.56, "DD-PBE0": 3.34, "HISS": 3.52, "HSE06, relaxed": 2.62}, "charges": [{"charge": "0", "starting_structures": "33, of which 5 went to another place or bonding", "hydrogen_is": "one H on metal and a hydroxyl", "hydrogen": [{"nearest_O_Å": 0.99, "next_O_Å": 2.58, "between_those_O_Å": 2.65, "nearest_O's_metals": "Ga at 2.09 Å (6 O), In at 2.14 Å (4 O), In at 2.26 Å (6 O)", "other_H_Å": 1.444, "Bader_charge_e": 0.58}, {"nearest_O_Å": 2.413, "its_metals": "In at 1.83 Å (4 O)", "other_H_Å": 1.444, "Bader_charge_e": -0.46}], "from_the_chosen_site_Å": 2.7, "film's_change": {"furthest_move": "O by 1.66 Å", "move_over_0.5_Å": "2 O and 1 In", "bonds_broken": "2 In–O and 1 Ga–O", "bonds_made": "1 In–O and 2 Ga–O"}, "atoms_within_3.5_Å_xyz": "H 0.29 0.34 -0.57; H -0.29 -0.34 0.57; O 0.90 0.68 -1.27; In -0.51 -2.14 0.38; O 0.27 2.80 0.19; O -2.12 -1.79 -0.89; In 1.80 -0.27 2.32; O 2.19 1.53 1.42; O 1.12 -2.14 1.84; Ga 1.99 2.27 -0.48; In 2.09 -0.73 -2.36; O 0.75 -2.33 -2.36; In -3.22 -0.07 -1.18; O -1.87 0.77 -2.81; In -0.04 1.80 -2.99", "H's_wavenumbers_cm⁻¹": [3183, 1430, 990, 910, 741, 614], "formation_energy_eV": {"r²SCAN": -0.3, "HSE06": -0.35, "DD-PBE0": -0.37, "HISS": -0.49, "HSE06, relaxed": -0.35}, "to_add_for_a_free_energy_eV": {"for its H, against 0.05 bar of H₂": {"100 °C": 0.72}}}], "notes": ["At charge 0, it settled outside the places or the bonding that were searched, and the values are for where it went."], "note_on_the_runs": "A run of rough relaxations has up to four, with the time of all and the steps of the longest.", "run_times": ["rough r²SCAN relaxations of a search, in our DFT code, 11 runs (180 to 182 atoms): 60 to 604 s each on 8 vCPUs (AMD EPYC).", "relaxations with a learned potential, and not DFT (182 atoms): 5 s on one shared H100.", "rough r²SCAN relaxations of a search, in our DFT code, 2 runs (180 atoms): 95 to 157 s each on 4 vCPUs (AMD EPYC, Intel Xeon).", "r²SCAN relaxation and single point, in our DFT code, 3 runs (180 to 182 atoms): 166 to 538 s each on 8 vCPUs (AMD EPYC, Intel Xeon).", "single points in HSE06, DD-PBE0, HISS, with the search for lower states, in our DFT code (182 atoms): 707 s on 16 vCPUs (AMD EPYC).", "HSE06 relaxation and single point, in our DFT code (182 atoms): 497 s on 16 vCPUs (AMD EPYC).", "r²SCAN force constants by finite differences, in our DFT code (182 atoms): 818 s on 8 vCPUs (Intel Xeon).", "the molecule H₂ in each method, in our DFT code (2 atoms): 61 s on one H200.", "single points in HSE06, DD-PBE0, HISS, with the search for lower states, in our DFT code (180 atoms): 38 s on one H200.", "HSE06 relaxation and single point, in our DFT code (180 atoms): 20 s on one H200.", "single points in r²SCAN, HSE06, DD-PBE0, HISS, with the search for lower states, in our DFT code (180 atoms): 132 s on one H200.", "single points in HSE06, with the search for lower states, in our DFT code (180 atoms): 38 s on one H200."]}